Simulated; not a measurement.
{"formula": "Sc3Bi2As", "space_group": "Fddd", "property": "plasma frequency and Fermi velocity", "method": {"name": "r²SCAN+rVV10", "program": "The DFT code and BoltzTraP2 26.3.1", "known_error": "In our tests on 28 metals, its plasma frequencies missed the measured ones by 13% in the median and were mostly too high, most of all in the magnets Fe and FeSn, at 1.7 and 2.6 times the measured."}, "notes": ["The sums over the Fermi surface are at 300 K, without spin–orbit coupling. The plasma frequency is Drude's, unscreened. All electrons are taken to have one mean free path λ, which isn't calculated. Correlations that make electrons heavier are left out."], "caution": "Some of these results are doubtful; see the notes after them.", "structure": {"origin_choice": 2, "cell": {"a": 8.235, "b": 11.626, "c": 24.533}, "sites": [["Sc", "16e", 0.3515, 0.125, 0.125], ["Sc", "32h", 0.1146, 0.3655, 0.2126], ["Bi", "16g", 0.125, 0.125, 0.3773], ["Bi", "16g", 0.125, 0.125, 0.5445], ["As", "16g", 0.125, 0.125, 0.0415]], "relaxed_in": "r²SCAN+rVV10", "starting_structure": "a calculated one from the Alexandria database"}, "values": {"plasma_frequency_eV": 2.59, "rms_fermi_velocity_1e5_m_per_s": 6.04, "resistivity_times_mean_free_path_1e-16_ohm_m2": 45.9, "lowest_plasma_frequency_eV": 2.52, "highest_plasma_frequency_eV": 2.69, "resistivity_times_mean_free_path_along_best_axis_1e-16_ohm_m2": 42.5, "resistivity_times_mean_free_path_along_worst_axis_1e-16_ohm_m2": 48.3}, "ground_state": {"method": "r²SCAN+rVV10", "program": "dft", "energy_above_hull_meV_per_atom": 33, "magnetic_order": "none"}, "notes_on_the_results": {"notes": ["The plasma frequency is 2.69 eV along b, 2.55 along a and 2.52 along c, with a root mean square of 2.59. On their own k-mesh, these sums have 0.17 states per eV and atom at the Fermi level.", "The resistivity times λ is 42.5 × 10⁻¹⁶ Ω m² along b, 47.3 along a and 48.3 along c, with a harmonic mean of 45.9.", "A check of the slopes at some points suggests that the interpolation makes the plasma frequency about 5% too low."]}, "run_times": {"this_property": ["r²SCAN+rVV10 single point with band energies, 25 runs (24 atoms, 96 k-points): from 30 s (bands at 30 k-points) to 5.7 min (bands at 816 k-points) on 16 vCPUs (Intel Xeon), summing to 93 min.", "BoltzTraP2, band interpolation and Boltzmann transport, 5 runs (24 atoms, 8 bands): from 3 s (30 irreducible k-points) to 9 s (1,151 irreducible k-points) on 4 vCPUs (AMD EPYC), summing to 23 s.", "BoltzTraP2, band interpolation and Boltzmann transport, 2 runs (24 atoms, 8 bands): 37 s (3,263 irreducible k-points) and 5.5 min (8,685 irreducible k-points) on 32 vCPUs (AMD EPYC).", "Together these used 28 vCPU-hours."]}}